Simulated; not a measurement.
{"formula": "CaTiTa(PO4)3", "space_group": "R3c", "property": "Bader charges", "method": {"name": "r²SCAN+U (U = 1.4 eV on Ti), with Bader's analysis of the density", "program": "our DFT code", "known_error": "In our tests on over 100 crystals, our DFT code's and VASP's mean charges of an element differed by 0.01 e in the median, and by about 0.3 e at most, in perchlorates, where our DFT code's match a calculation with all the electrons."}, "notes": ["Sites are numbered by element in the order of the structure's list, and are given only where an element's atoms differ by 0.05 e or more.", "A Bader charge is not an oxidation state: in a salt it's usually smaller, and in an alloy it also counts how the atoms share the space.", "Our own script averages the atoms' charges, and gives any maximum of the density on a bond between two like atoms of a non-metal or metalloid to those atoms.", "The values leave out spin–orbit coupling.", "The remaining notes are on the crystal's structure and ground state.", "The magnetic orders were compared without spin–orbit coupling, which is strong on Ta, and can change which is lowest.", "r²SCAN+U can choose the wrong magnetic order, or give one to a crystal that really has none."], "caution": "The crystal's structure or ground state is in some doubt; see the notes after the results.", "structure": {"cell": {"a": 8.803, "c": 21.59}, "sites": [["Ca", "6a", 0, 0, -0.0009], ["Ti", "6a", 0, 0, 0.1435], ["Ta", "6a", 0, 0, 0.3521], ["P", "18b", 0.0026, 0.2937, 0.2467], ["O", "18b", 0.0072, 0.1993, 0.189], ["O", "18b", 0.0212, 0.1901, 0.9145], ["O", "18b", 0.14, 0.4645, 0.9734], ["O", "18b", 0.1642, 0.4774, 0.247]], "relaxed_in": "r²SCAN+U (U = 1.4 eV on Ti)", "starting_structure": "a calculated one from the Materials Project"}, "values": {"mean_charges_e": {"Ca": 1.67, "Ti": 2.18, "Ta": 2.73, "P": 3.9, "O": -1.52}, "charges_of_unlike_sites_e": {"O1": -1.53, "O2": -1.53, "O3": -1.49, "O4": -1.55}, "mean_basin_volumes_Å3": {"Ca": 13.3, "Ti": 8.1, "Ta": 10.7, "P": 2.8, "O": 16.3}}, "ground_state": {"method": "r²SCAN+U", "program": "our DFT code", "energy_above_hull_meV_per_atom": 65, "magnetic_order": "antiferromagnetic"}, "notes_on_the_results": {"notes": ["The basins leave out 2% of the cell, where the density is under 0.001 electrons per bohr³.", "The remaining notes are on the crystal's structure and ground state.", "The crystal has moments on Ta, which has no U, and in our tests on such compounds the gap in r²SCAN+U was typically a third of HSE06's."]}, "run_times": {"this_property": ["Our DFT code, r²SCAN+U single point with Bader charges (72 atoms, 54 k-points, spin-polarised): 5.0 min on 16 vCPUs (AMD EPYC)."]}}